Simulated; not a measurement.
{"formula": "HfZr2FeRh2Al3", "space_group": "Amm2", "property": "magnetic ground state among collinear orders", "method": {"name": "r²SCAN", "program": "dft", "known_error": "On metals of V to Ni other than oxides and halides in our tests, it told rightly whether a magnet has a net moment or is an antiferromagnet in 82 of 96, made strong magnets' net moments 14% too large on average, and gave moments to 13 of 22 that have no magnetic order. Its competing phases and elements may have used any of our builds. Put on one zero, their energies agreed within 0.13 meV per atom in nine of ten, but about one magnetic run in fifty ended in another state."}, "notes": ["The moments are spins alone, and a site's is that within a sphere whose radius is about 0.4 of its atom's shortest bond.", "The values with spin–orbit coupling rest on a further run, with no atom moved and the spins started along c. All the others leave it out.", "r²SCAN puts the magnetic metals Cr, Fe and Co too low in energy beside many of their compounds, so one that has been made can seem unstable, most of all where that element is among its competing phases.", "Plain r²SCAN's moments in the antiferromagnetic metals that we tested were about right where the measured ones are large, but 1 to 2 μB too high where those are about 2 μB or less. Plain r²SCAN also gives moments, small or large, to many metals that have no magnetic order."], "caution": "Some of these results are doubtful; see the notes after them.", "structure": {"cell": {"a": 3.396, "b": 12.358, "c": 7.171}, "sites": [["Hf", "2a", 0, 0, 0], ["Zr", "4d", 0, 0.2002, 0.4012], ["Fe", "2a", 0, 0, 0.601], ["Rh", "4e", 0.5, 0.1652, 0.1007], ["Al", "2b", 0.5, 0, 0.3449], ["Al", "4e", 0.5, 0.1271, 0.7299]], "relaxed_in": "r²SCAN", "starting_structure": "a calculated one from the Open Quantum Materials Database"}, "values": {"magnetic_order": "antiferromagnetic", "kind_of_order_is_decided_in_this_method": true, "net_moment_μB_per_formula_unit": 0.0, "site_moments_μB": {"Hf": [0.05, -0.05], "Zr": [0.11, -0.11], "Fe": [1.99, -1.99]}, "with_spin_orbit": {"sizes_of_spin_moments_μB": {"Fe": 1.99}}, "without_it_on_the_same_k_points": {"sizes_of_spin_moments_μB": {"Fe": 1.99}}, "list_of_orders": [{"order": "spins opposed in none of the Fe–Fe pairs at 3.45 Å, half at 7.07 Å and all at 7.11 Å", "energy_meV_per_magnetic_atom": -25}, {"order": "spins opposed in none of the Fe–Fe pairs at 3.45 Å, all at 7.07 Å and none at 7.11 Å", "energy_meV_per_magnetic_atom": -23}, {"order": "spins opposed in none of the Fe–Fe pairs at 3.45 Å, 3/4 at 7.07 Å and half at 7.11 Å", "energy_meV_per_magnetic_atom": -15.7}, {"order": "the ground state's order (spins opposed in half of the Fe–Fe pairs at 3.45 Å, all at 7.07 Å and none at 7.11 Å)", "energy_meV_per_magnetic_atom": -9.5}, {"order": "parallel spins", "energy_meV_per_magnetic_atom": 0}, {"order": "spins opposed in all of the Fe–Fe pairs at 3.45 Å, none at 7.07 Å and none at 7.11 Å", "energy_meV_per_magnetic_atom": 42}]}, "ground_state": {"method": "r²SCAN", "program": "dft", "energy_above_hull_meV_per_atom": 66}, "notes_on_the_results": {"notes": ["By their coarse meshes of k-points, the list's energies can be several meV off.", "Spins are opposed in half of the Fe–Fe pairs at 3.40 Å.", "This is the lowest state found from 14 collinear starts. The list's distances and energies, per Fe, are from rougher runs with fewer k-points, on the structure relaxed from parallel spins. With the two compared states relaxed and with the full k-points, this state lies 48 meV per Fe below parallel spins. The order that is lowest in the list ends 22 meV per Fe above this one. The list leaves out further states, from +11.1 up.", "In its magnetic order, a distortion shifts atoms by up to 0.09 Å, which is averaged out in the structure that is given."]}}